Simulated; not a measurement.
{"formula": "KLiSrCl4", "space_group": "P2_1/m", "property": "band gap", "method": {"name": "HSE06, without phonons or spin–orbit coupling, but for the values that name the coupling", "program": "dft"}, "structure": {"cell": {"a": 6.746, "b": 6.72, "c": 8.462, "beta": 108.54}, "sites": [["K", "2e", 0.2402, 0.25, 0.4373], ["Li", "2e", 0.7271, 0.25, 0.8051], ["Sr", "2e", 0.2717, 0.25, 0.9436], ["Cl", "2e", 0.9277, 0.25, 0.6353], ["Cl", "2e", 0.9291, 0.25, 0.0819], ["Cl", "4f", 0.5087, 0.4959, 0.2309]], "relaxed_in": "r²SCAN+rVV10", "starting_structure": "a calculated one from the Alexandria database"}, "values": {"band_gap_eV": 6.45, "gap_type": "direct", "valence_top_at": "Γ", "conduction_bottom_at": "Γ", "least_direct_gap_eV": 6.45, "band_gap_with_spin_orbit_eV": 6.45}, "ground_state": {"method": "r²SCAN+rVV10", "program": "dft", "energy_above_hull_meV_per_atom": 46, "band_gap_eV": 5.74, "magnetic_order": "none"}, "notes_on_the_results": {"notes": ["Spin–orbit coupling doesn't change the gap in r²SCAN on this structure, and so is taken not to change HSE06's."], "on_the_method": {"known_error": "In our tests on 19 halides to which it gave over 6 eV, HSE06 was 2 eV narrower than the measured gap on average."}}, "run_times": {"this_property": ["HSE06 single point with band energies (14 atoms, 20 k-points, bands at 6 k-points): 9 s on 16 vCPUs (AMD EPYC).", "r²SCAN single point (14 atoms, 24 k-points): 12 s on 4 vCPUs (Intel Xeon).", "r²SCAN single point (14 atoms, 120 k-points): 4 s on 16 vCPUs (AMD EPYC).", "r²SCAN single point with band energies (14 atoms, 24 k-points, bands at 84 k-points): 18 s on 16 vCPUs (Intel Xeon).", "r²SCAN single point with band energies (14 atoms, 24 k-points, bands at 26 k-points): 23 s on 4 vCPUs (Intel Xeon).", "r²SCAN+SOC single point with band energies (14 atoms, 24 k-points, with a search for the band edges over many further k-points): 17 s on 16 vCPUs (Intel Xeon).", "Together these used 15 vCPU-minutes.", "Of these, the runs added for a study of the band edges with spin–orbit coupling (methods run: r²SCAN, r²SCAN+SOC) used 13 vCPU-minutes.", "A calculation may also rest on runs that weren't added for it."]}}